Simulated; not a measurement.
{"formula": "Sc2Se3", "space_group": "C2/m", "property": "point defect", "of": {"defect": "O on Se's site", "site": ["Se", "4i", 0.2565, 0, 0.7514]}, "method": {"name": "DD-RSH-CAM supercell at one k-point, with the atoms held where r²SCAN left them after a search in PBEsol, and corrected for its size", "program": "VASP 6.6.1, with our DFT code for the band gap and the permittivities, and pydefect 0.10.1 for the correction"}, "notes": ["An electron that might trap itself beside it wasn't sought. Only the nearest neighbours are listed, so longer bonds may be left out."], "caution": "Some of these results are doubtful; see the notes after them.", "structure": {"cell": {"a": 6.67, "b": 11.542, "c": 6.666, "beta": 109.55}, "sites": [["Sc", "2a", 0, 0, 0], ["Sc", "2d", 0, 0.5, 0.5], ["Sc", "4g", 0, 0.3339, 0], ["Se", "4i", 0.2565, 0, 0.7514], ["Se", "8j", 0.2487, 0.3362, 0.7553]], "relaxed_in": "r²SCAN", "starting_structure": "a calculated one from the Alexandria database"}, "values": {"host_band_gap_eV": 1.65, "stable_charges": [0], "transition_levels": []}, "ground_state": {"method": "r²SCAN", "program": "our DFT code", "energy_above_hull_meV_per_atom": 0, "magnetic_order": "none"}, "notes_on_the_results": {"notes": ["Charges from +2 to −2 were calculated, in a supercell of 50 atoms whose images lie 10.9 Å apart. There, at one mean-value k-point, away from Γ, VASP relaxed 18 defect structures with PBEsol, and then, with r²SCAN, the best at each charge that the defect held. A relaxation stops, often at its first step in the second functional, once it is predicted to gain under 4 meV more in the first or 8 meV in the second, and that gain is counted. One that runs out of steps may have up to 50 meV left. The size correction (after Kumagai and Oba) uses a static permittivity of 22 to 24 by axis. Of two sites it is on the one that is lowest at a charge of 0, by 0.14 eV in PBEsol. Its other charges were started only there, and on another site its levels may differ.", "VASP then ran DD-RSH-CAM on one of the defect's structures and on the perfect cell, with the atoms held. Those are the states that were stable in r²SCAN or might become so, and the hybrid hasn't tested any other charge. The valence-band top is the perfect cell's highest level, moved by r²SCAN's step from its k-point to the true top, and the gap of 1.6 eV is DD-RSH-CAM's by our DFT code. DD-RSH-CAM's share of exact exchange falls from 100% at short range to 12% at long range, which is the inverse of the crystal's electronic permittivity, and is half way between at 0.4 Å.", "The defect is neutral at every Fermi level, with no level found in the gap. No positive state was found to be stable in the gap. No negative state was found to be stable in the gap.", "Counting from the valence-band top, the study from r²SCAN's energies, in HSE06's gap of 1.4 eV, has no level in the gap.", "At a charge of 0, it has 3 Sc at 2.05 Å, where Se had 4 Sc at 2.69 to 2.75 Å (of which 1 Sc is now 3.66 Å away), and lies 0.8 Å off the site.", "Another form of this crystal is 2 meV per atom lower, so this one may be unstable to a distortion that this supercell can't hold.", "The remaining notes are on the crystal's structure and ground state.", "At its size, the gap in r²SCAN is typically 20 to 40% too narrow, by our tests, and can be under half the real one."], "on_the_method": {"known_error": "This sort of defect wasn't checked systematically, but donors' levels deeper than 0.1 eV were 0.4 eV from measured ones on average, and anion vacancies' 0.2 eV."}}, "run_times": {"this_property": ["Our DFT code, r²SCAN DFPT permittivity and Born charges with their ground state (10 atoms, 4×4×4 k-mesh, 6×6×6 k-mesh for the density and further k-points of its own for the field's response): 83 s on 16 vCPUs (AMD EPYC).", "Our DFT code, RPA@r²SCAN dielectric matrix at one q-point with its ground state (10 atoms, 3 k-points, 1,009 empty bands, 150 eV screening cutoff): 17 s on 16 vCPUs (AMD EPYC).", "Our DFT code, DD-RSH-CAM single point (10 atoms, 4×4×4 k-mesh): 96 s on 16 vCPUs (AMD EPYC).", "Our DFT code, r²SCAN single point (10 atoms, 36 k-points): 6 s on 4 vCPUs (AMD EPYC).", "Our DFT code, HSE06 single point (10 atoms, 4×4×4 k-mesh): 45 s on 16 vCPUs (AMD EPYC).", "Our DFT code, r²SCAN single point with band energies (10 atoms, 84 k-points, bands at 4 k-points): 13 s on 4 vCPUs (AMD EPYC).", "Our DFT code, r²SCAN DFPT Γ-point phonons, permittivity and Born charges with their ground state (10 atoms, 4×4×4 k-mesh, 6×6×6 k-mesh for the density and further k-points of its own for the field's response): 92 s on 16 vCPUs (AMD EPYC).", "pydefect, finite-size charge corrections, 14 runs: 2 to 3 s each on 4 vCPUs (AMD EPYC), summing to 36 s.", "Its runs, timed or not, include those on the perfect crystal, and the semilocal search for the defect's structures."]}}